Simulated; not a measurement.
{"film": "amorphous In–Ga–Zn oxide (In:Ga:Zn = 5:1:3)", "defect": "an oxygen vacancy", "method": "Plane-wave PAW DFT in VASP 6.6.1, with the potentials In_d, Ga_d_GW, Zn, O and H, at 450 eV, in a periodic amorphous cell of about 72 metal atoms, made self-consistent at the one k-point (¼, ¼, ¼). Each run begins with a rough one in PBEsol, which in a charged cell gives a BRMIX warning, as it starts from neutral atoms. Every run is a single point at a structure that r²SCAN relaxed in our DFT code, in a cell that a learned potential had quenched. A defect's structure is a minimum from a search about one site. It needn't be the lowest there, nor its charge the stable one. The cell has one defect for about 100 O, and a uniform background cancels any charge. Its O are matched to the perfect film's by the least movement, which also names any vacant site, and a distance from the defect is from the nearest of that site and its H. r²SCAN and LAK are meta-GGAs, and HSE06 is a screened hybrid. A quadrupole coupling, as NMR sees it, is C_Q = eQV_zz/h, where V_zz is the largest principal value in size of the electric field gradient at the nucleus, with the atoms at rest and no spin. η is that tensor's asymmetry, from 0 to 1, and near 1 the sign of C_Q means little. Q is 2.85783 for ²H, −25.58 for ¹⁷O, 772 for ¹¹⁵In, 107 for ⁷¹Ga and 122 for ⁶⁷Zn, in mb (Pyykkö, Mol. Phys. 116, 1328, 2018), the last good to 8%. The cores are frozen, so their polarisation is left out. The atoms described are any H, any hydroxyl's O, the nearest metal to any H on metal and, where electrons are trapped, the nearby metal or pair of metals whose spheres gain most s electrons in r²SCAN. Beside an H, those must also match the metals that hold the electrons in our DFT code. If that leaves no O or no metal, the most changed one is added, which is that within 4 Å whose 1s level the defect moves most, up or down. In, Ga and Zn count as bonded to O within 2.65, 2.35 and 2.5 Å, and to H within 2.45, 2.2 and 2.25, and H to O within 1.3.", "film's_making": "The film is modelled by 6 cubic, periodic and stoichiometric cells of 168 atoms, with no surface and no hydrogen of their own. A learned potential cooled each from a melt, at 10 K/ps from 1,900 to 700 K, at no pressure. 2 more of this film's cells were dropped for beginning to crystallise. r²SCAN relaxed the cells to zero pressure, though a cube keeps a shear stress of about 1 GPa, and aged them: it put a vacancy (neutral, and +2) or a proton at each O, or a hydride beside each metal atom, relaxed, undid that and relaxed again, and kept any form that was over 0.04 eV lower with no O–O or metal–metal bond. A wider search can still find lower ones. A sputtered or ALD film isn't made so, and its structure may differ.", "known_errors": "Against PySCF's r²SCAN with all electrons in 11 small molecules, the gradients at In, Ga and Zn were on average 10 to 12% too small with the usual potentials, and 2 to 4% with semicore ones, which free the next s and p shells. With either they were about 4% too small at O, and 3% too large at H. In four cells of amorphous InGaZnO₄, semicore potentials raised In's by 10%, Ga's by 9% and Zn's by 4%. No value here is corrected for that. In five defects' cells with the usual potentials, a cutoff of 600 eV or four k-points moved an element's in r²SCAN by under 1% on average. No larger cell was tried, and no second code has repeated a film.", "lab_check": "Against seven measured couplings of Zn, Ga and O in crystalline oxides and hydroxides, r²SCAN's median miss was 20%, which misses our bar of 15%, LAK's 20% and HSE06's 18%. r²SCAN's were 20 to 26% too small at three Ga, 43% at the one Zn, and up to 17% too large at three O. With semicore potentials, which we tried afterwards, its median miss was 18%. We found none at In or H, or in a film.", "series": "Quadrupole couplings: oxygen vacancies in amorphous In–Ga–Zn oxide (In:Ga:Zn = 5:1:3)", "cell": {"name": "cell 1, site 110", "atoms_with_no_defect": "In40 Ga8 Zn24 O96", "side_Å": 12.89, "film's_density_g/cm³": 6.31}, "charge": "+2", "metals_about_the_vacant_site_in_the_perfect_film": "In4", "atoms_within_4_Å_of_the_defect_or_described_below,_by_their_numbers_in_this_cell,_xyz_in_Å": "the vacant site: 0.00 0.00 0.00; In 22: 0.44 1.25 1.70; O 85: -0.48 -0.66 2.07; O 81: -2.10 -0.05 -1.06; In 2: -1.98 -1.09 0.69; In 33: -0.63 1.29 -1.91; O 148: -0.51 2.35 -0.04; In 7: 2.05 -1.01 -0.86; O 78: 2.28 0.57 0.71; O 95: 0.95 -2.41 0.21; O 161: 1.39 0.53 -2.17; O 111: -0.44 -2.18 -2.30; Zn 52: -0.41 -3.50 -0.75; O 157: -1.30 2.15 2.64; O 121: -2.46 -2.97 0.06; In 27: 0.80 -1.82 3.34; O 75: 1.74 3.03 1.79; In 16: -2.21 -1.23 -3.01; Zn 68: 3.12 2.35 0.56", "nuclei": [{"nucleus": "¹⁷O of atom 148", "is": "the most changed O within 4 Å", "neighbours_(and_how_many_O_each_metal_has)": "Zn at 2.05 Å (4 O), In at 2.15 Å (6 O), In at 2.21 Å (5 O), In at 2.27 Å (6 O)", "from_the_defect_Å": 2.4, "in_the_perfect_film": "Zn at 1.97 Å (4 O), In at 2.11 Å (5 O), In at 2.16 Å (6 O), In at 2.52 Å (6 O)", "moved_from_there_Å": 0.36, "in_the_perfect_film_in_r²SCAN": {"C_Q_MHz": 3.97, "η": 0.65}, "C_Q_MHz": {"r²SCAN": 2.57, "LAK": 2.4, "HSE06": 2.72}, "η": {"r²SCAN": 0.38, "LAK": 0.43, "HSE06": 0.39}}, {"nucleus": "¹¹⁵In of atom 2", "is": "the most changed metal within 4 Å", "neighbours": "O at 2.04, 2.04, 2.08 and 2.08 Å; nearest metal Zn at 3.22 Å", "from_the_defect_Å": 2.37, "in_the_perfect_film": "O at 2.07, 2.11, 2.12, 2.15 and 2.17 Å; nearest metal Zn at 3.16 Å", "moved_from_there_Å": 0.24, "in_the_perfect_film_in_r²SCAN": {"C_Q_MHz": 220, "η": 0.45}, "C_Q_MHz": {"r²SCAN": 233, "LAK": 230, "HSE06": 245}, "η": {"r²SCAN": 0.57, "LAK": 0.57, "HSE06": 0.58}}], "other_atoms_within_4_Å": {"columns": "the atom (and its neighbours), its distance from the defect in Å, C_Q in MHz in the perfect film in r²SCAN, the same here in r²SCAN, LAK and HSE06, and η here in r²SCAN", "rows": ["In 22 (6 O) 2.16 259 181 179 191 0.47", "O 85 (In3) 2.22 3.44 5.73 5.38 5.99 0.41", "O 81 (In3Zn) 2.36 1.29 2.89 2.77 3.00 0.90", "In 33 (6 O) 2.38 -144 181 180 189 0.16", "In 7 (5 O, was 6 O) 2.44 -189 -164 -162 -175 0.67", "O 78 (In3Zn) 2.46 1.46 2.83 -2.70 2.96 0.95", "O 95 (In2Zn) 2.60 5.44 4.99 4.70 5.22 0.67", "O 161 (In2Ga) 2.63 4.49 5.65 5.26 5.91 0.43", "O 111 (In2Zn) 3.20 3.96 4.12 3.84 4.38 0.76", "Zn 52 (5 O, was 6 O) 3.60 -6.9 7.5 7.7 7.8 0.35", "O 157 (In4) 3.65 -2.34 -2.07 -1.98 -2.18 0.35", "O 121 (In2GaZn) 3.86 -2.70 -2.59 -2.45 -2.75 0.65", "In 27 (5 O) 3.89 -231 204 203 214 0.92", "O 75 (InZn3) 3.93 -2.51 2.10 2.04 2.16 0.95", "In 16 (6 O) 3.93 -109 101 100 107 0.40", "Zn 68 (4 O) 3.95 -23.0 -23.5 -23.8 -24.8 0.57"]}, "run_times": ["r²SCAN ground state, with core levels and field gradients, in VASP, 2 runs (167 to 168 atoms): 720 to 883 s each on 16 vCPUs (AMD EPYC, Intel Xeon).", "LAK ground state, with core levels and field gradients, in VASP (167 atoms): 1,042 s on 16 vCPUs (AMD EPYC).", "HSE06 ground state, with core levels and field gradients, in VASP (167 atoms): 2,038 s on 16 vCPUs (AMD EPYC)."]}